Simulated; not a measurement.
{"pair": "Mg–Tc", "atomic_numbers": [12, 43], "series": ["Short-range repulsion between Mg and another atom", "Short-range repulsion between Tc and another atom"], "about": "The energy of two neutral atoms as they're pushed together, over that of the separate atoms in the same method. It sets how an ion scatters and slows in plasma etching, sputtering and implantation. Each value is that of the lowest electronic state found with the nuclei at rest. A real collision can be too fast to stay in that state, and can eject electrons, and in a solid the neighbours change the last few eV.", "method": "All-electron calculations in PySCF, spin-unrestricted, with scalar relativity (spin-free X2C), Gaussian nuclei, density fitting and no spin–orbit coupling. The basis is Dyall's uncontracted all-electron triple-zeta one, to which we added even-tempered diffuse functions, and d and f functions in its gaps. It has no counterpoise correction. Of the functionals, r²SCAN is the main one, and only ωB97M-V has a term for dispersion.", "search": "At each distance r²SCAN searched the spins and the numbers of filled σ, π, δ and φ orbitals, in the like double-zeta basis, with real orbitals and the symmetry C2v. It moved one electron at a time, tried the neighbouring distances' configurations and orbitals, and tried opposite spins on the two atoms. The other methods ranked up to twelve of its configurations within 2 eV of its lowest, in that basis. Its own lowest few and each of theirs were then run in the triple-zeta basis, where each method gives its lowest. They all start from r²SCAN's orbitals, so they can miss a state that it puts higher or lacks, as where Hartree–Fock would part the two spins further, or slide into another of the same symmetry. No solution's stability was tested, so one may be a saddle point, and too high. For each free atom, up to eight within 2 eV were run in every method. A d-block atom was also run from every high-spin filling of its s and d orbitals, and of their hybrids. Under about 100 eV, Hartree–Fock then made a like search of its own for the pair, and gives the lower of its two results. MP2 and CCSD(T) weren't run on that search's states. Since r²SCAN doesn't keep Tc's d⁵s², every method, with MP2 and CCSD(T), was also run under about 15 eV from the free atoms' Hartree–Fock orbitals, with Tc in that state and any spins opposed, and gives its lowest result.", "correlated_methods": "CCSD(T) is unrestricted MP2 in the triple-zeta basis, plus the difference between CCSD(T) and MP2 in the double-zeta one, without its highest empty orbitals. For the pair it's the lowest over the configurations that are lowest in r²SCAN, ωB97M-V or MP2. A run with an amplitude over 0.6 has broken down, and isn't counted, for the pair or for an atom. CCSD(T) also needs the same Hartree–Fock determinant in both bases. So under 100 eV it isn't given where a jump in the difference between their MP2 correlation energies suggests otherwise, as at about 0.2% of points. MP2 and CCSD(T) correlate the outer 35 of the 55 electrons, and are given only at distances where a gap still lies between those and the rest. In MP2 tests of four heavy pairs that freeze shallow shells, that raised the repulsion by up to 4% at 20 to 110 eV, and by up to 16% at a few eV.", "formulas": "ZBL, Kr–C and Molière aren't calculations of this pair. They're the general screened Coulomb formulas that simulators of sputtering and implantation use, with the last two on Firsov's screening length, as in SDTrimSP's manual (Mutzke et al., report IPP 2019-02).", "numerical_checks": "A sample of 89 pairs was searched again, about twice as widely. Atoms with open d shells are the hardest to search, and there is one such atom in 39 of those pairs, and two in 14. Of the sample's 1845 distances, the second search was over 0.05 eV lower at 5 (at worst by 0.08 eV, for Mg–La at 2.2 Å, or 4% of its energy of 2.11 eV), and the first at 4 (at worst by 0.12 eV, for Br–Zr at 2 Å, or 7.1% of its energy of -1.67 eV). At 24 test geometries of 12 pairs, a much finer grid, exact integrals on the same density, and dropping fewer nearly dependent functions each moved r²SCAN's repulsion by at most 0.004 eV, and at most 0.7%.", "lab_check": "This sort of pair hasn't been checked against measurements, which we have only for pairs of noble gases. Pairs of noble gases missed our check against 26 curves of 14 pairs, which were fitted to the scattering of fast beams between 1954 and 1974, and mostly come from one review (Leonas, Sov. Phys. Usp. 15, 266 (1973)). At the middles of those curves, from 0.4 to 78 eV, r²SCAN's closest approach is off by a mean 5.4% (the mark was 5%, the signed mean is +3.7% and the worst 13%), CCSD(T)'s by 5.4% and the ZBL formula's by 9.7%. In its changes between pairs, of a mean 0.61 Å, r²SCAN is off by 21% (the mark was a third), with the right sign in 219 of the 222 over 0.1 Å.", "doubts": ["Some of these results are doubtful; see the notes after them."], "free_atoms_in_r²SCAN": {"Mg": {"spin": 0, "highest_filled_level_eV": -4.82}, "Tc": {"spin": 5, "highest_filled_level_eV": -3.62}}, "energies_eV": [{"distance_Å": 0.2, "r²SCAN": 9576.2, "LDA": 9558.7, "PBE0": 9573.6, "ωB97M-V": 9577.7, "Hartree–Fock": 9591.0, "ZBL": 9431.7, "Kr–C": 9338.6, "Molière": 9058.7}, {"distance_Å": 0.25, "r²SCAN": 5885.0, "LDA": 5871.4, "PBE0": 5882.8, "ωB97M-V": 5886.1, "Hartree–Fock": 5895.3, "MP2": 5887.5, "CCSD(T)": 5889.1, "ZBL": 5839.9, "Kr–C": 5835.6, "Molière": 5775.9}, {"distance_Å": 0.3, "r²SCAN": 3834.7, "LDA": 3823.1, "PBE0": 3833.0, "ωB97M-V": 3835.8, "Hartree–Fock": 3843.4, "MP2": 3836.1, "CCSD(T)": 3837.5, "ZBL": 3825.6, "Kr–C": 3858.4, "Molière": 3932.2}, {"distance_Å": 0.35, "r²SCAN": 2638.6, "LDA": 2628.1, "PBE0": 2637.2, "ωB97M-V": 2639.6, "Hartree–Fock": 2647.0, "MP2": 2639.7, "CCSD(T)": 2641.1, "ZBL": 2612.9, "Kr–C": 2655.0, "Molière": 2802.6}, {"distance_Å": 0.4, "r²SCAN": 1896.3, "LDA": 1886.9, "PBE0": 1895.2, "ωB97M-V": 1897.3, "Hartree–Fock": 1905.2, "MP2": 1897.4, "CCSD(T)": 1898.9, "ZBL": 1843.8, "Kr–C": 1883.0, "Molière": 2064.0}, {"distance_Å": 0.45, "r²SCAN": 1389.8, "LDA": 1381.8, "PBE0": 1389.0, "ωB97M-V": 1390.7, "Hartree–Fock": 1398.0, "MP2": 1390.2, "CCSD(T)": 1391.6, "ZBL": 1335.8, "Kr–C": 1368.1, "Molière": 1556.9}, {"distance_Å": 0.5, "r²SCAN": 1016.2, "LDA": 1009.7, "PBE0": 1015.3, "ωB97M-V": 1016.7, "Hartree–Fock": 1021.3, "MP2": 1016.2, "CCSD(T)": 1016.7, "ZBL": 989.0, "Kr–C": 1013.9, "Molière": 1195.5}, {"distance_Å": 0.6, "r²SCAN": 564.8, "LDA": 559.9, "PBE0": 564.2, "ωB97M-V": 565.1, "Hartree–Fock": 567.9, "MP2": 564.2, "CCSD(T)": 564.7, "ZBL": 570.5, "Kr–C": 584.4, "Molière": 732.0}, {"distance_Å": 0.7, "r²SCAN": 340.6, "LDA": 336.8, "PBE0": 340.2, "ωB97M-V": 341.0, "Hartree–Fock": 343.6, "MP2": 340.9, "CCSD(T)": 341.0, "ZBL": 346.7, "Kr–C": 354.4, "Molière": 463.9}, {"distance_Å": 0.8, "r²SCAN": 217.8, "LDA": 214.4, "PBE0": 217.5, "ωB97M-V": 218.2, "Hartree–Fock": 221.7, "MP2": 218.3, "CCSD(T)": 218.5, "ZBL": 218.9, "Kr–C": 223.3, "Molière": 300.9}, {"distance_Å": 0.9, "r²SCAN": 143.5, "LDA": 140.0, "PBE0": 143.1, "ωB97M-V": 143.6, "Hartree–Fock": 147.9, "MP2": 143.7, "CCSD(T)": 144.2, "ZBL": 142.4, "Kr–C": 145.0, "Molière": 198.5}, {"distance_Å": 1.0, "r²SCAN": 94.55, "LDA": 91.38, "PBE0": 94.23, "ωB97M-V": 94.66, "Hartree–Fock": 99.4, "MP2": 94.69, "CCSD(T)": 95.21, "ZBL": 94.93, "Kr–C": 96.32, "Molière": 132.6}, {"distance_Å": 1.1, "r²SCAN": 61.82, "LDA": 59.23, "PBE0": 61.66, "ωB97M-V": 61.99, "Hartree–Fock": 66.21, "MP2": 62.16, "CCSD(T)": 62.56, "ZBL": 64.56, "Kr–C": 65.15, "Molière": 89.49}, {"distance_Å": 1.2, "r²SCAN": 40.13, "LDA": 37.9, "PBE0": 40.05, "ωB97M-V": 40.28, "Hartree–Fock": 44.19, "MP2": 40.46, "CCSD(T)": 40.8, "ZBL": 44.69, "Kr–C": 44.69, "Molière": 60.91}, {"distance_Å": 1.3, "r²SCAN": 26.4, "LDA": 24.48, "PBE0": 26.39, "ωB97M-V": 26.55, "Hartree–Fock": 30.22, "MP2": 26.78, "CCSD(T)": 27.04, "ZBL": 31.43, "Kr–C": 30.99, "Molière": 41.75}, {"distance_Å": 1.4, "r²SCAN": 17.65, "LDA": 16.14, "PBE0": 17.72, "ωB97M-V": 17.97, "Hartree–Fock": 21.01, "MP2": 18.09, "CCSD(T)": 18.38, "ZBL": 22.42, "Kr–C": 21.69, "Molière": 28.79}, {"distance_Å": 1.5, "r²SCAN": 11.51, "LDA": 10.26, "PBE0": 11.63, "ωB97M-V": 11.9, "Hartree–Fock": 14.71, "MP2": 11.94, "CCSD(T)": 12.25, "ZBL": 16.21, "Kr–C": 15.29, "Molière": 19.95}, {"distance_Å": 1.6, "r²SCAN": 7.458, "LDA": 6.412, "PBE0": 7.613, "ωB97M-V": 7.889, "Hartree–Fock": 10.56, "MP2": 7.894, "CCSD(T)": 8.222, "ZBL": 11.87, "Kr–C": 10.84, "Molière": 13.89}, {"distance_Å": 1.8, "r²SCAN": 2.935, "LDA": 2.09, "PBE0": 3.118, "ωB97M-V": 3.432, "Hartree–Fock": 5.978, "MP2": 3.356, "CCSD(T)": 3.718, "ZBL": 6.573, "Kr–C": 5.526, "Molière": 6.808}, {"distance_Å": 2.0, "r²SCAN": 0.893, "LDA": 0.126, "PBE0": 1.075, "ωB97M-V": 1.42, "Hartree–Fock": 3.379, "MP2": 1.887, "CCSD(T)": 1.811, "ZBL": 3.783, "Kr–C": 2.859, "Molière": 3.379}, {"distance_Å": 2.2, "r²SCAN": 0.065, "LDA": -0.644, "PBE0": 0.233, "ωB97M-V": 0.592, "Hartree–Fock": 1.907, "MP2": 0.758, "CCSD(T)": 0.887, "ZBL": 2.248, "Kr–C": 1.495, "Molière": 1.694}, {"distance_Å": 2.4, "r²SCAN": -0.526, "LDA": -0.864, "PBE0": -0.403, "ωB97M-V": 0.116, "Hartree–Fock": 1.131, "MP2": 0.157, "CCSD(T)": 0.262, "ZBL": 1.371, "Kr–C": 0.789, "Molière": 0.856}], "closest_approach": {"about": "The turning point of a head-on collision with that energy in the centre-of-mass frame, by interpolating each method's energies.", "values": [{"energy_eV": 1, "distance_Å": {"r²SCAN": 1.983, "LDA": 1.889, "PBE0": 2.013, "ωB97M-V": 2.086, "MP2": 2.148, "CCSD(T)": 2.172, "ZBL": 2.532, "Kr–C": 2.326, "Molière": 2.354}, "formulas'_errors_in_%_of_r²SCAN's_distance": {"ZBL": 27.7, "Kr–C": 17.3, "Molière": 18.7}, "of_the_methods_but_Hartree–Fock": {"spread_in_%_of_r²SCAN's_distance": 14.2, "against_ZBL": "all stop the atoms closer together"}}, {"energy_eV": 3, "distance_Å": {"r²SCAN": 1.796, "LDA": 1.742, "PBE0": 1.808, "ωB97M-V": 1.831, "Hartree–Fock": 2.041, "MP2": 1.836, "CCSD(T)": 1.858, "ZBL": 2.088, "Kr–C": 1.985, "Molière": 2.034}, "formulas'_errors_in_%_of_r²SCAN's_distance": {"ZBL": 16.3, "Kr–C": 10.6, "Molière": 13.3}, "of_the_methods_but_Hartree–Fock": {"spread_in_%_of_r²SCAN's_distance": 6.4, "against_ZBL": "all stop the atoms closer together"}}, {"energy_eV": 10, "distance_Å": {"r²SCAN": 1.533, "LDA": 1.506, "PBE0": 1.536, "ωB97M-V": 1.542, "Hartree–Fock": 1.618, "MP2": 1.543, "CCSD(T)": 1.551, "ZBL": 1.656, "Kr–C": 1.624, "Molière": 1.692}, "formulas'_errors_in_%_of_r²SCAN's_distance": {"ZBL": 8.1, "Kr–C": 5.9, "Molière": 10.4}, "of_the_methods_but_Hartree–Fock": {"spread_in_%_of_r²SCAN's_distance": 3.0, "against_ZBL": "all stop the atoms closer together"}}, {"energy_eV": 30, "distance_Å": {"r²SCAN": 1.269, "LDA": 1.253, "PBE0": 1.269, "ωB97M-V": 1.27, "Hartree–Fock": 1.302, "MP2": 1.272, "CCSD(T)": 1.274, "ZBL": 1.314, "Kr–C": 1.309, "Molière": 1.389}, "formulas'_errors_in_%_of_r²SCAN's_distance": {"ZBL": 3.5, "Kr–C": 3.2, "Molière": 9.4}, "of_the_methods_but_Hartree–Fock": {"spread_in_%_of_r²SCAN's_distance": 1.7, "against_ZBL": "all stop the atoms closer together"}}, {"energy_eV": 100, "distance_Å": {"r²SCAN": 0.987, "LDA": 0.979, "PBE0": 0.986, "ωB97M-V": 0.987, "Hartree–Fock": 0.999, "MP2": 0.987, "CCSD(T)": 0.988, "ZBL": 0.987, "Kr–C": 0.991, "Molière": 1.072}, "formulas'_errors_in_%_of_r²SCAN's_distance": {"ZBL": 0.0, "Kr–C": 0.4, "Molière": 8.6}, "of_the_methods_but_Hartree–Fock": {"spread_in_%_of_r²SCAN's_distance": 0.9, "against_ZBL": "they disagree on the sign"}}, {"energy_eV": 300, "distance_Å": {"r²SCAN": 0.727, "LDA": 0.725, "PBE0": 0.727, "ωB97M-V": 0.728, "Hartree–Fock": 0.73, "MP2": 0.728, "CCSD(T)": 0.728, "ZBL": 0.731, "Kr–C": 0.735, "Molière": 0.801}, "formulas'_errors_in_%_of_r²SCAN's_distance": {"ZBL": 0.5, "Kr–C": 1.1, "Molière": 10.1}, "of_the_methods_but_Hartree–Fock": {"spread_in_%_of_r²SCAN's_distance": 0.4, "against_ZBL": "all stop the atoms closer together"}}, {"energy_eV": 1000, "distance_Å": {"r²SCAN": 0.503, "LDA": 0.502, "PBE0": 0.502, "ωB97M-V": 0.503, "Hartree–Fock": 0.503, "MP2": 0.503, "CCSD(T)": 0.503, "ZBL": 0.4981, "Kr–C": 0.502, "Molière": 0.535}, "formulas'_errors_in_%_of_r²SCAN's_distance": {"ZBL": -0.9, "Kr–C": 0.0, "Molière": 6.5}, "of_the_methods_but_Hartree–Fock": {"spread_in_%_of_r²SCAN's_distance": 0.2, "against_ZBL": "all stop the atoms farther apart"}}, {"energy_eV": 3000, "distance_Å": {"r²SCAN": 0.3321, "LDA": 0.3316, "PBE0": 0.332, "ωB97M-V": 0.3321, "Hartree–Fock": 0.3325, "MP2": 0.3321, "CCSD(T)": 0.3322, "ZBL": 0.3313, "Kr–C": 0.3332, "Molière": 0.3395}, "formulas'_errors_in_%_of_r²SCAN's_distance": {"ZBL": -0.2, "Kr–C": 0.3, "Molière": 2.2}, "of_the_methods_but_Hartree–Fock": {"spread_in_%_of_r²SCAN's_distance": 0.2, "against_ZBL": "all stop the atoms farther apart"}}]}, "momentum_transfer_cross_section": {"about": "The classical scattering integral of 1 − cos θ over the impact area, at that energy in the centre-of-mass frame, by our own quadrature. A calculated curve counts only where it's positive, so the pair's attraction is left out. The nuclear stopping is the energy that the moving atom loses to one at rest, integrated over the impact area, and so is that area times half its loss in a head-on collision. It's for the elements' mean masses, and leaves out electronic stopping.", "values": [{"energy_eV": 100, "area_Å²": {"r²SCAN": 3.61, "LDA": 3.55, "PBE0": 3.6, "ωB97M-V": 3.6, "MP2": 3.61, "CCSD(T)": 3.61, "ZBL": 3.66, "Kr–C": 3.68, "Molière": 4.25}, "formulas'_errors_in_%_of_r²SCAN's_area": {"ZBL": 1.3, "Kr–C": 2.0, "Molière": 17.9}, "nuclear_stopping": {"Mg on Tc": {"energy_in_the_laboratory_eV": 125, "eV_Å²": {"r²SCAN": 144.0, "ZBL": 145.0}}, "Tc on Mg": {"energy_in_the_laboratory_eV": 503, "eV_Å²": {"r²SCAN": 578.0, "ZBL": 586.0}}}}, {"energy_eV": 300, "area_Å²": {"r²SCAN": 2.09, "LDA": 2.07, "PBE0": 2.08, "ωB97M-V": 2.09, "MP2": 2.09, "CCSD(T)": 2.09, "ZBL": 2.07, "Kr–C": 2.1, "Molière": 2.49}, "formulas'_errors_in_%_of_r²SCAN's_area": {"ZBL": -0.6, "Kr–C": 0.7, "Molière": 19.3}, "nuclear_stopping": {"Mg on Tc": {"energy_in_the_laboratory_eV": 374, "eV_Å²": {"r²SCAN": 249.0, "ZBL": 248.0}}, "Tc on Mg": {"energy_in_the_laboratory_eV": 1508, "eV_Å²": {"r²SCAN": 1000.0, "ZBL": 997.0}}}}, {"energy_eV": 1000, "area_Å²": {"r²SCAN": 1.01, "LDA": 1.01, "PBE0": 1.01, "ωB97M-V": 1.01, "MP2": 1.01, "CCSD(T)": 1.01, "ZBL": 1.01, "Kr–C": 1.03, "Molière": 1.2}, "formulas'_errors_in_%_of_r²SCAN's_area": {"ZBL": -0.3, "Kr–C": 1.4, "Molière": 18.3}, "nuclear_stopping": {"Mg on Tc": {"energy_in_the_laboratory_eV": 1248, "eV_Å²": {"r²SCAN": 403.0, "ZBL": 402.0}}, "Tc on Mg": {"energy_in_the_laboratory_eV": 5028, "eV_Å²": {"r²SCAN": 1620.0, "ZBL": 1620.0}}}}, {"energy_eV": 3000, "area_Å²": {"r²SCAN": 0.481, "LDA": 0.479, "PBE0": 0.48, "ωB97M-V": 0.481, "MP2": 0.481, "CCSD(T)": 0.481, "ZBL": 0.472, "Kr–C": 0.48, "Molière": 0.523}, "formulas'_errors_in_%_of_r²SCAN's_area": {"ZBL": -1.8, "Kr–C": -0.2, "Molière": 8.8}, "nuclear_stopping": {"Mg on Tc": {"energy_in_the_laboratory_eV": 3745, "eV_Å²": {"r²SCAN": 573.0, "ZBL": 563.0}}, "Tc on Mg": {"energy_in_the_laboratory_eV": 15085, "eV_Å²": {"r²SCAN": 2310.0, "ZBL": 2270.0}}}}]}, "electronic_states": {"about": "In r²SCAN. The screening is the energy as a share of the bare nuclei's repulsion. The spin is the excess of electrons with one spin over those with the other, or 2S. Where S² is well over S(S + 1), the determinant mixes several spin states, and its spin needn't be the true ground state's. Other methods' spins are given where their lowest configuration's differs. A dipole is positive if the second atom's end is. The next configuration's energy is over the lowest's, and is given only where one that was run lies within 1 eV. It has to differ in its numbers of σ, π, δ or φ electrons, or of doubly filled orbitals.", "values": [{"distance_Å": 0.2, "screening": 0.258, "electrons": "23 σ, 24 π, 8 δ", "spin": 1, "S²": 0.78, "highest_filled_level_eV": -3.23, "dipole_D": -1.48, "spin_in_other_methods": {"Hartree–Fock": 3}, "next_configuration_eV": 0.79, "starts_tried": 12}, {"distance_Å": 0.25, "screening": 0.198, "electrons": "23 σ, 24 π, 8 δ", "spin": 1, "S²": 0.75, "highest_filled_level_eV": -2.9, "dipole_D": -2.55, "next_configuration_eV": 0.78, "starts_tried": 6}, {"distance_Å": 0.3, "screening": 0.155, "electrons": "23 σ, 24 π, 8 δ", "spin": 1, "S²": 0.75, "highest_filled_level_eV": -3.04, "dipole_D": -2.33, "starts_tried": 6}, {"distance_Å": 0.35, "screening": 0.124, "electrons": "23 σ, 24 π, 8 δ", "spin": 1, "S²": 0.76, "highest_filled_level_eV": -3.33, "dipole_D": -1.72, "starts_tried": 6}, {"distance_Å": 0.4, "screening": 0.102, "electrons": "23 σ, 24 π, 8 δ", "spin": 1, "S²": 0.76, "highest_filled_level_eV": -3.72, "dipole_D": -1.21, "starts_tried": 7}, {"distance_Å": 0.45, "screening": 0.0842, "electrons": "23 σ, 24 π, 8 δ", "spin": 1, "S²": 0.75, "highest_filled_level_eV": -4.61, "dipole_D": 0.77, "starts_tried": 13}, {"distance_Å": 0.5, "screening": 0.0684, "electrons": "24 σ, 23 π, 8 δ", "spin": 1, "S²": 0.89, "highest_filled_level_eV": -4.54, "dipole_D": 3.03, "starts_tried": 14}, {"distance_Å": 0.6, "screening": 0.0456, "electrons": "24 σ, 23 π, 8 δ", "spin": 1, "S²": 0.88, "highest_filled_level_eV": -3.99, "dipole_D": 3.82, "spin_in_other_methods": {"Hartree–Fock": 3, "MP2": 3, "CCSD(T)": 3}, "next_configuration_eV": 0.14, "starts_tried": 16}, {"distance_Å": 0.7, "screening": 0.0321, "electrons": "24 σ, 23 π, 8 δ", "spin": 1, "S²": 1.91, "highest_filled_level_eV": -4.56, "dipole_D": 2.03, "spin_in_other_methods": {"LDA": 3, "ωB97M-V": 3, "CCSD(T)": 3}, "next_configuration_eV": 0.54, "starts_tried": 18}, {"distance_Å": 0.8, "screening": 0.0235, "electrons": "24 σ, 23 π, 8 δ", "spin": 3, "S²": 3.8, "highest_filled_level_eV": -3.89, "dipole_D": 1.62, "next_configuration_eV": 0.49, "starts_tried": 20}, {"distance_Å": 0.9, "screening": 0.0174, "electrons": "24 σ, 23 π, 8 δ", "spin": 1, "S²": 1.01, "highest_filled_level_eV": -3.07, "dipole_D": 0.33, "spin_in_other_methods": {"Hartree–Fock": 3}, "next_configuration_eV": 0.44, "starts_tried": 15}, {"distance_Å": 1.0, "screening": 0.0127, "electrons": "24 σ, 23 π, 8 δ", "spin": 1, "S²": 0.76, "highest_filled_level_eV": -3.63, "dipole_D": -0.22, "next_configuration_eV": 0.87, "starts_tried": 14}, {"distance_Å": 1.1, "screening": 0.00915, "electrons": "24 σ, 24 π, 7 δ", "spin": 1, "S²": 0.78, "highest_filled_level_eV": -4.02, "dipole_D": -0.43, "next_configuration_eV": 0.49, "starts_tried": 15}, {"distance_Å": 1.2, "screening": 0.00648, "electrons": "24 σ, 24 π, 7 δ", "spin": 1, "S²": 0.79, "highest_filled_level_eV": -3.81, "dipole_D": -0.21, "starts_tried": 15}, {"distance_Å": 1.3, "screening": 0.00462, "electrons": "24 σ, 24 π, 7 δ", "spin": 1, "S²": 0.81, "highest_filled_level_eV": -3.57, "dipole_D": 0.02, "next_configuration_eV": 0.62, "starts_tried": 17}, {"distance_Å": 1.4, "screening": 0.00332, "electrons": "25 σ, 24 π, 6 δ", "spin": 3, "S²": 3.77, "highest_filled_level_eV": -3.86, "dipole_D": 1.34, "spin_in_other_methods": {"ωB97M-V": 1}, "next_configuration_eV": 0.18, "starts_tried": 20}, {"distance_Å": 1.5, "screening": 0.00232, "electrons": "25 σ, 24 π, 6 δ", "spin": 3, "S²": 3.82, "highest_filled_level_eV": -4.33, "dipole_D": 0.47, "starts_tried": 16}, {"distance_Å": 1.6, "screening": 0.00161, "electrons": "25 σ, 24 π, 6 δ", "spin": 3, "S²": 3.86, "highest_filled_level_eV": -4.55, "dipole_D": 0.37, "starts_tried": 15}, {"distance_Å": 1.8, "screening": 0.000711, "electrons": "25 σ, 24 π, 6 δ", "spin": 3, "S²": 3.92, "highest_filled_level_eV": -4.07, "dipole_D": 0.22, "next_configuration_eV": 0.9, "starts_tried": 17}, {"distance_Å": 2.0, "screening": 0.00024, "electrons": "25 σ, 24 π, 6 δ", "spin": 3, "S²": 3.96, "highest_filled_level_eV": -3.63, "dipole_D": -0.08, "spin_in_other_methods": {"Hartree–Fock": 5}, "next_configuration_eV": 0.59, "starts_tried": 18}, {"distance_Å": 2.2, "screening": 1.92e-05, "electrons": "25 σ, 24 π, 6 δ", "spin": 3, "S²": 4.03, "highest_filled_level_eV": -3.32, "dipole_D": -0.34, "spin_in_other_methods": {"Hartree–Fock": 5, "MP2": 5, "CCSD(T)": 5}, "next_configuration_eV": 0.07, "starts_tried": 19}, {"distance_Å": 2.4, "screening": -0.00017, "electrons": "26 σ, 23 π, 6 δ", "spin": 5, "S²": 8.84, "highest_filled_level_eV": -3.92, "dipole_D": 0.17, "next_configuration_eV": 0.37, "starts_tried": 21}]}, "convergence_with_the_basis": [{"distance_Å": 0.35, "r²SCAN_eV": {"double_zeta": 2660.0, "triple_zeta": 2638.6, "quadruple_zeta": 2636.2}, "triple_over_quadruple_in_%": 0.1}, {"distance_Å": 0.7, "r²SCAN_eV": {"double_zeta": 343.2, "triple_zeta": 340.6, "quadruple_zeta": 340.0}, "triple_over_quadruple_in_%": 0.2}, {"distance_Å": 1.3, "r²SCAN_eV": {"double_zeta": 26.74, "triple_zeta": 26.4, "quadruple_zeta": 26.34}, "triple_over_quadruple_in_%": 0.2}, {"distance_Å": 1.8, "r²SCAN_eV": {"double_zeta": 2.967, "triple_zeta": 2.935, "quadruple_zeta": 2.924}, "triple_over_quadruple_in_%": 0.4}], "against_VASP": {"about": "How close VASP's PAW files can come. These are other runs than those above: r²SCAN without spin and with Fermi smearing of 0.3 eV, for the pair and its atoms, so that both codes treat spin and occupations alike. The values are free energies. VASP had its PBE-made files, a cubic box of 11 Å and the stated cutoff. Its error is against PySCF with all electrons, and includes those of its frozen cores, its overlapping spheres, its cutoff and its box, and that of PySCF's basis. The box's reached 3.5% in tests with Cs, at 3 eV. VASP's error is given as a percentage only where the all-electron repulsion is over 3 eV. A null is a run that didn't converge or finish, as VASP's may not where its spheres overlap far.", "values": [{"distance_Å": 0.8, "all_electrons_eV": 215.6, "VASP_eV": {"Mg and Tc at 400 eV": 47.0, "Mg_pv and Tc_pv at 500 eV": 230.6, "Mg_sv_GW and Tc_sv_GW at 900 eV": 258.9}, "error_in_%": {"Mg and Tc at 400 eV": -78.2, "Mg_pv and Tc_pv at 500 eV": 7.0, "Mg_sv_GW and Tc_sv_GW at 900 eV": 20.1}}, {"distance_Å": 0.9, "all_electrons_eV": 140.7, "VASP_eV": {"Mg and Tc at 400 eV": 33.94, "Mg_pv and Tc_pv at 500 eV": 135.5, "Mg_sv_GW and Tc_sv_GW at 900 eV": 156.0}, "error_in_%": {"Mg and Tc at 400 eV": -75.9, "Mg_pv and Tc_pv at 500 eV": -3.7, "Mg_sv_GW and Tc_sv_GW at 900 eV": 10.9}}, {"distance_Å": 1.0, "all_electrons_eV": 91.83, "VASP_eV": {"Mg and Tc at 400 eV": 25.23, "Mg_pv and Tc_pv at 500 eV": 79.37, "Mg_sv_GW and Tc_sv_GW at 900 eV": 96.64}, "error_in_%": {"Mg and Tc at 400 eV": -72.5, "Mg_pv and Tc_pv at 500 eV": -13.6, "Mg_sv_GW and Tc_sv_GW at 900 eV": 5.2}}, {"distance_Å": 1.1, "all_electrons_eV": 59.13, "VASP_eV": {"Mg and Tc at 400 eV": 19.21, "Mg_pv and Tc_pv at 500 eV": 47.78, "Mg_sv_GW and Tc_sv_GW at 900 eV": 60.89}, "error_in_%": {"Mg and Tc at 400 eV": -67.5, "Mg_pv and Tc_pv at 500 eV": -19.2, "Mg_sv_GW and Tc_sv_GW at 900 eV": 3.0}}, {"distance_Å": 1.2, "all_electrons_eV": 37.57, "VASP_eV": {"Mg and Tc at 400 eV": 14.86, "Mg_pv and Tc_pv at 500 eV": 30.28, "Mg_sv_GW and Tc_sv_GW at 900 eV": 38.38}, "error_in_%": {"Mg and Tc at 400 eV": -60.4, "Mg_pv and Tc_pv at 500 eV": -19.4, "Mg_sv_GW and Tc_sv_GW at 900 eV": 2.2}}, {"distance_Å": 1.3, "all_electrons_eV": 23.86, "VASP_eV": {"Mg and Tc at 400 eV": 11.52, "Mg_pv and Tc_pv at 500 eV": 20.38, "Mg_sv_GW and Tc_sv_GW at 900 eV": 24.26}, "error_in_%": {"Mg and Tc at 400 eV": -51.7, "Mg_pv and Tc_pv at 500 eV": -14.6, "Mg_sv_GW and Tc_sv_GW at 900 eV": 1.7}}, {"distance_Å": 1.4, "all_electrons_eV": 15.26, "VASP_eV": {"Mg and Tc at 400 eV": 8.765, "Mg_pv and Tc_pv at 500 eV": 14.22, "Mg_sv_GW and Tc_sv_GW at 900 eV": 15.46}, "error_in_%": {"Mg and Tc at 400 eV": -42.6, "Mg_pv and Tc_pv at 500 eV": -6.9, "Mg_sv_GW and Tc_sv_GW at 900 eV": 1.3}}, {"distance_Å": 1.5, "all_electrons_eV": 9.777, "VASP_eV": {"Mg and Tc at 400 eV": 6.429, "Mg_pv and Tc_pv at 500 eV": 9.832, "Mg_sv_GW and Tc_sv_GW at 900 eV": 9.882}, "error_in_%": {"Mg and Tc at 400 eV": -34.2, "Mg_pv and Tc_pv at 500 eV": 0.6, "Mg_sv_GW and Tc_sv_GW at 900 eV": 1.1}}, {"distance_Å": 1.6, "all_electrons_eV": 6.116, "VASP_eV": {"Mg and Tc at 400 eV": 4.431, "Mg_pv and Tc_pv at 500 eV": 6.446, "Mg_sv_GW and Tc_sv_GW at 900 eV": 6.177}, "error_in_%": {"Mg and Tc at 400 eV": -27.5, "Mg_pv and Tc_pv at 500 eV": 5.4, "Mg_sv_GW and Tc_sv_GW at 900 eV": 1.0}}, {"distance_Å": 1.8, "all_electrons_eV": 1.774, "VASP_eV": {"Mg and Tc at 400 eV": 1.379, "Mg_pv and Tc_pv at 500 eV": 1.925, "Mg_sv_GW and Tc_sv_GW at 900 eV": 1.798}}, {"distance_Å": 2.0, "all_electrons_eV": -0.332, "VASP_eV": {"Mg and Tc at 400 eV": -0.409, "Mg_pv and Tc_pv at 500 eV": -0.287, "Mg_sv_GW and Tc_sv_GW at 900 eV": -0.321}}]}, "notes_on_the_results": {"doubts": ["r²SCAN's lowest free Tc atom has a hybrid of s and dz², where Hartree–Fock's and CCSD(T)'s is d⁵s². So their curves end in unlike atoms, and r²SCAN's last few eV are less sure, as are the formulas' errors against them.", "At 0.7, 0.9 Å a coupled-cluster amplitude is over 0.25, so one determinant describes the pair poorly, and MP2 and CCSD(T) are less sure there."]}, "run_times": ["a free atom's levels in PySCF, in r²SCAN and then Hartree–Fock, to choose its frozen core, 2 runs (1 atoms): 2 to 6 s each on 16 vCPUs (AMD EPYC).", "all-electron runs of a free atom in PySCF: a search of its configurations in r²SCAN, and then LDA, PBE0, ωB97M-V, Hartree–Fock, MP2 and CCSD(T), 2 runs (1 atoms): 10 to 303 s each on 16 vCPUs (AMD EPYC).", "all-electron runs of the pair at each distance in PySCF: a search of its configurations in r²SCAN, and then LDA, PBE0, ωB97M-V, Hartree–Fock, MP2 and CCSD(T) (2 atoms): 2,732 s on 32 vCPUs (AMD EPYC).", "a search of the pair's configurations, in all-electron Hartree–Fock in PySCF (2 atoms): 1,155 s on 16 vCPUs (AMD EPYC).", "all-electron runs of a free atom in PySCF, from each high-spin filling of its s and d orbitals: r²SCAN, LDA, PBE0, ωB97M-V, Hartree–Fock, MP2 and CCSD(T) (1 atoms): 911 s on 16 vCPUs (AMD EPYC).", "all-electron runs of the pair in PySCF, in each method, from its free atoms' Hartree–Fock orbitals (2 atoms): 2,269 s on 16 vCPUs (AMD EPYC).", "all-electron r²SCAN single points without spin in PySCF, of the pair and its atoms (2 atoms): 81 s on 16 vCPUs (AMD EPYC)."]}